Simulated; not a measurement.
{"formula": "Ca4BiAsI2", "space_group": "P2/m", "property": "Bader charges", "method": {"name": "r²SCAN+rVV10, with Bader's analysis of the density", "program": "our DFT code", "known_error": "In our tests on over 100 crystals, our DFT code's and VASP's mean charges of an element differed by 0.01 e in the median, and by about 0.3 e at most, in perchlorates, where our DFT code's match a calculation with all the electrons."}, "notes": ["A Bader charge is not an oxidation state: in a salt it's usually smaller, and in an alloy it also counts how the atoms share the space.", "Our own script averages the atoms' charges, and gives any maximum of the density on a bond between two like atoms of a non-metal or metalloid to those atoms.", "The values leave out spin–orbit coupling.", "The remaining notes are on the crystal's structure and ground state.", "The ground state's two gaps alone don't show whether spin–orbit coupling has inverted the bands.", "Without spin–orbit coupling, the gap in r²SCAN+rVV10 of a compound of Pb, Bi or Po can be far wider than the real one, as it is in PbTe and Bi₂Te₃.", "With spin–orbit coupling a gap in r²SCAN+rVV10 is usually too narrow, unless the bands are inverted, so it needn't be nearer the real one than the gap without."], "structure": {"cell": {"a": 7.826, "b": 4.499, "c": 7.891, "beta": 109.33}, "sites": [["Ca", "2m", 0.2786, 0, 0.8002], ["Ca", "2n", 0.2498, 0.5, 0.2049], ["Bi", "1a", 0, 0, 0], ["As", "1e", 0.5, 0.5, 0], ["I", "1f", 0, 0.5, 0.5], ["I", "1g", 0.5, 0, 0.5]], "relaxed_in": "r²SCAN+rVV10", "starting_structure": "a calculated one from the Alexandria database"}, "values": {"mean_charges_e": {"Ca": 1.44, "Bi": -1.94, "As": -2.05, "I": -0.88}, "mean_basin_volumes_Å3": {"Ca": 15.5, "Bi": 52.8, "As": 45.1, "I": 51.2}}, "ground_state": {"method": "r²SCAN+rVV10", "program": "our DFT code", "energy_above_hull_meV_per_atom": 32, "magnetic_order": "none"}, "run_times": {"this_property": ["Our DFT code, r²SCAN+rVV10 single point with Bader charges (8 atoms, 144 k-points): 33 s on 4 vCPUs (Intel Xeon)."]}}